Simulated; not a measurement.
{"title": "Diffusion of Cd through Al, by vacancies", "series": ["Cd in elemental metals, on the host's site", "Guests in Al, on the host's site"], "method": "Plane-wave PAW DFT in our DFT code, in a neutral periodic cell of the ideal crystal, of fixed size, at 0 K, with no zero-point energy or spin–orbit coupling. The learned potential PET-MAD-S 1.6 proposed starting structures, and gives none of the values. r²SCAN relaxed them with quicker settings: a 2×2×2 k-mesh, a smearing of 0.2 eV, coarser grids, larger cores for a host's late metals, and plane waves that fade out around 390 eV. r²SCAN's energies are single points at those structures, on a 9×9×9 mesh (interpolated from a coarser one) with that cutoff at 390 eV and a search for lower electronic and magnetic states, and are extrapolated from a smearing of 0.1 eV to none. PBEsol, RPBE and optB86b-vdW gave single points on the coarse mesh, with spin only where r²SCAN has moments and with those structures stretched to each one's own lattice, and take r²SCAN's correction for the mesh.", "search": "The potential found 3 forms and tried 17 paths between them. r²SCAN then made 4 relaxations, screened the saddles that could matter by single points, and made 4 climbing-image elastic bands, from bent starts. No saddle's vibrations were calculated. The search allows one vacancy, within 5.1 Å of the guest, and at most one host atom on a wrong site, so it leaves out clusters of vacancies. This is diffusion through the perfect lattice, while in a real film grain boundaries are often much faster.", "definitions": "The migration barrier is the highest saddle of the lowest path found on which the guest can travel without end, over the defect's lowest form. The pair has to travel as a whole, so the vacancy must also get round the guest, or leave it and come back. A binding energy is positive where the two attract. The activation energies are the highest saddle over the lone guest on its site, with and without the cost of making the vacancy, and hold at low temperature while few guests are paired. But where a vacancy costs less than the binding energy, most guests on these sites are paired in equilibrium, so the one with equilibrium vacancies counts from the pair, and equals the migration barrier. Clusters aren't allowed for. A guest that prefers another sort of site has to pay that difference too. A removed host atom joins the host. A relaxation volume is by how much the defect would swell a free crystal, and directions are on the conventional cell's three axes.", "known_errors": "Against measurements, the main method's activation energies were 7% off on average (0.23 eV, and at worst 32% too low, for Pt in Pt) for self-diffusion in 9 metals, and 6% off on average (0.22 eV, and at worst 17% too high, for Al in Zr) for 14 solutes in Ni, W, Ti and Zr. Differences between guests in one host were off by 0.28 eV, which is 74% of their mean size, and 10 of the 11 over 0.3 eV had the right sign. That misses our mark for the differences. The barrier wasn't checked apart from the other terms. In tests, a final mesh 1.6 times as dense moved 9 barriers by 0.01 eV on average (0.4% of their size, and 0.03 eV at most), and 21 vacancies' formation energies by 0.03 eV on average (1.4% of their size, and 0.13 eV at most). Cells of twice the size moved 14 barriers by 0.09 eV on average (3.0% of their size, and 0.39 eV at most), and 12 vacancies' formation energies by 0.07 eV on average (2.3% of their size, and 0.29 eV at most). VASP in our DFT code's place moved 7 barriers by 0.01 eV on average (0.3% of their size, and 0.02 eV at most), and 4 vacancies' formation energies by 0.01 eV on average (0.3% of their size, and 0.02 eV at most). The search can miss a lower path or form. Of 53 routes that a test searched again, twice as hard and with other potentials, 4 ended with a saddle or a resting form over 0.1 eV lower, and 2 with one that much higher, by up to 23% of the barrier. Binding energies are less sure in proportion. The denser mesh moved 7 of them by 0.03 eV on average (9% of their size, and 0.06 eV at most), and the larger cells moved 10 by 0.04 eV (10%, and 0.14 eV at most).", "host": {"name": "Al", "structure": "face-centred cubic", "space_group": "Fm-3m (225)", "r²SCAN lattice constants, Å": [3.995, 3.995, 3.995], "r²SCAN bulk modulus, GPa": 91, "supercell": "108 sites, at least 11.98 Å from their images"}, "values": {"migration barrier, eV": {"r²SCAN": 0.78, "PBEsol": 0.64, "RPBE": 0.62, "optB86b-vdW": 0.57}, "vacancy's formation energy, eV": {"r²SCAN": 0.73, "PBEsol": 0.69, "RPBE": 0.55, "optB86b-vdW": 0.52}, "activation energy with equilibrium vacancies, eV": {"r²SCAN": 1.34, "PBEsol": 1.22, "RPBE": 1.02, "optB86b-vdW": 0.99}, "binding energy of the lowest pair, eV": {"r²SCAN": 0.18, "PBEsol": 0.12, "RPBE": 0.14, "optB86b-vdW": 0.1}, "activation energy at a fixed concentration of vacancies, eV": {"r²SCAN": 0.61, "PBEsol": 0.52, "RPBE": 0.48, "optB86b-vdW": 0.46}, "r²SCAN binding energy of a pair 4.89 Å apart, partly with the quicker settings, eV": 0.0, "the path's highest hop that moves the guest": {"in which": "the guest moves 2.49 Å", "its top over the lowest pair, eV": {"r²SCAN": 0.4, "PBEsol": 0.35, "RPBE": 0.28, "optB86b-vdW": 0.28}}, "directions": "That barrier is for travel in all three dimensions.", "agreement": "r²SCAN, PBEsol, RPBE and optB86b-vdW put the migration barrier from 0.57 to 0.78 eV, a spread of 27% of r²SCAN's value."}, "rates": {"about": "Each is log₁₀ of a rate in s⁻¹, as ν exp(−E/kT) with that functional's energy. ν is 4.4 THz, the frequency in a sine-shaped well of the limiting hop's r²SCAN height, length and mass. That leaves out the entropy and the number of equivalent hops, which can add two or more decades, and an error of 0.1 eV is 0.75 decades at 400 °C.", "one pair's passages over the highest saddle": {"100 °C": {"r²SCAN": 2.1, "PBEsol": 3.9, "RPBE": 4.3, "optB86b-vdW": 5.0}, "400 °C": {"r²SCAN": 6.8, "PBEsol": 7.8, "RPBE": 8.0, "optB86b-vdW": 8.4}, "800 °C": {"r²SCAN": 9.0, "PBEsol": 9.6, "RPBE": 9.7, "optB86b-vdW": 10.0}}, "one guest atom's, with equilibrium vacancies": {"100 °C": {"r²SCAN": -5.4, "PBEsol": -3.8, "RPBE": -1.2, "optB86b-vdW": -0.7}, "400 °C": {"r²SCAN": 2.6, "PBEsol": 3.5, "RPBE": 5.0, "optB86b-vdW": 5.3}, "800 °C": {"r²SCAN": 6.4, "PBEsol": 6.9, "RPBE": 7.8, "optB86b-vdW": 8.0}}}, "the lowest form, in r²SCAN": {"form": "The guest is on a site of Al, 0.17 Å from its centre. Empty site: Al (2.7 Å from the guest).", "guest's nearest atoms' distances, Å": {"Al": [2.82, 2.82, 2.82, 2.82, 2.88, 2.88, 2.95, 2.95, 2.95, 2.95, 3.01]}, "guest's moment, μB": 0.0, "relaxation volume, Å³": 2.5, "atoms around the guest (x y z from it, Å)": "Al -0.12 -2.05 1.93; Al 1.93 -2.05 -0.12; Al -0.12 2.05 1.93; Al 1.93 2.05 -0.12; Al -2.15 0.00 1.92; Al 1.92 0.00 -2.15; Al -2.14 -2.02 -0.12; Al -0.11 -2.02 -2.14; Al -2.14 2.02 -0.12; Al -0.11 2.02 -2.14; Al -2.13 0.00 -2.13"}, "the highest saddle, in r²SCAN": {"on a hop in which": "an atom of Al moves 2.73 Å", "that atom's nearest atoms' distances, Å": {"Al": [2.59, 2.59, 2.59, 2.6, 3.08, 3.08, 3.09, 3.1]}, "guest's nearest atoms' distances, Å": {"Al": [2.82, 2.82, 2.83, 2.85, 2.88, 2.89, 2.93, 2.94, 2.94, 2.96, 2.99, 3.58]}, "guest's moment, μB": 0.0, "relaxation volume, Å³": 6.4, "atoms around the guest (x y z from it, Å)": "Al -0.12 -2.04 1.93; Al 1.95 2.03 -0.05; Al 1.95 -2.05 -0.11; Al -0.25 2.10 1.91; Al 1.94 0.01 -2.13; Al -2.17 0.00 1.92; Al -2.12 -2.02 -0.12; Al -0.08 2.03 -2.12; Al -0.09 -2.02 -2.14; Al -2.14 2.04 -0.13; Al -2.10 0.00 -2.12"}, "path": {"about": "Energies here are r²SCAN's with the quicker settings, over form A, which is the lowest with the final ones. These hops can be repeated without end, and each round advances the guest by 1.41 Å along [1 -1 0] on average.", "forms": {"A": {"energy, eV": 0.0, "form": "The guest is on a site of Al, 0.17 Å from its centre. Empty site: Al (2.7 Å from the guest)."}, "B": {"energy, eV": 0.18, "form": "The guest is on a site of Al, 0.0 Å from its centre. Empty site: Al (4.9 Å from the guest)."}}, "hops": [{"from": "A", "to": "B", "in which": "an atom of Al moves 2.73 Å", "top, eV": 0.8}, {"from": "B", "to": "A", "in which": "an atom of Al moves 2.73 Å", "top, eV": 0.8}, {"from": "A", "to": "A", "in which": "the guest moves 2.49 Å", "top, eV": 0.41}]}, "run_times": ["r²SCAN relaxation of the perfect supercell, in our DFT code (108 atoms): 19 s on 16 vCPUs (AMD EPYC).", "r²SCAN single points at the full cutoff, on the fine mesh with a search for lower electronic states, and on the coarse mesh, in our DFT code, 7 runs (107 to 108 atoms): 16 to 26 s each on one H100.", "single points in PBEsol, RPBE, optB86b-vdW, in our DFT code, 4 runs (107 to 108 atoms): 7 to 20 s each on one H100.", "relaxations of a reference crystal or molecule in each functional, in our DFT code, 4 runs (1 to 2 atoms): 5 to 22 s each on 8 vCPUs (AMD EPYC, AMD EPYC 9755, Intel Xeon, Intel Xeon 6975P-C).", "a search for forms and paths with the learned potential PET-MAD-S 1.6, which only proposes structures (107 atoms): 264 s on 8 vCPUs (AMD EPYC).", "a stretch of the search for the lowest path, which is many r²SCAN relaxations and elastic bands, in our DFT code (107 atoms): 34 s on one H100.", "a search for single sites' forms with the learned potential PET-MAD-S 1.6, which only proposes structures, 2 runs (107 to 108 atoms): 96 to 176 s each on 4 vCPUs (AMD EPYC).", "r²SCAN relaxations of one site, in our DFT code, 2 runs (107 to 108 atoms): 16 to 33 s each on 8 vCPUs (AMD EPYC, AMD EPYC 9755)."]}